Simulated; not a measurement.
{"formula": "Ti4GaAl5", "space_group": "P4/m", "property": "orbital make-up of the electronic states", "method": {"name": "r²SCAN, with Löwdin's projections of the states", "program": "our DFT code", "known_error": "In our tests on 61 crystals, our DFT code and VASP agreed within 0.05 eV on a centre and 1 point on a share nine times in ten, but another choice of orbitals often changes a share by 10 to 60% of itself, and typically moves a centre by 0.1 eV, or by 0.3 for an early metal's d and 0.7 for a metal's p."}, "notes": ["Our DFT code projects the states on free atoms' orbitals, made orthogonal by Löwdin's method, and our own script averages over energy, so counts and shares are approximate.", "A shell's centre is the mean energy of the middle 80% of its filled states, over all its element's atoms, and its marks are the means around their 10% and 90% points. Its count includes its share of the bonds, so a formally empty shell has one too.", "Energies are from the Fermi level, and states are counted down to −17 eV. A shell may have gaps between its marks, so its centre is a mean and needn't be a level. Weight in a distant band can pull a mark far out, and the centre too.", "Densities of states are of both spins, and are converged to about 5%, except beside narrow peaks and in dips. Those at the Fermi level are averaged over about 0.1 eV, so beside a steep edge they take in its tail.", "The rest of the states lies in shells that aren't named, such as most elements' outer s, or in no orbital, as between the atoms. Most metals' empty p shells aren't projected on, so their neighbours' counts and shares take in part of that weight."], "structure": {"cell": {"a": 6.283, "c": 4.02}, "sites": [["Ti", "4j", 0.1965, 0.3759, 0], ["Ga", "1a", 0, 0, 0], ["Al", "1d", 0.5, 0.5, 0.5], ["Al", "4k", 0.1023, 0.6874, 0.5]], "relaxed_in": "r²SCAN", "starting_structure": "a calculated one from the Open Quantum Materials Database"}, "values": {"filled_shells": {"Ti 3d": {"electrons_per_atom": 3.0, "centre_eV": -1.47, "lower_mark_eV": -4.2, "upper_mark_eV": -0.3}, "Ga 4s": {"electrons_per_atom": 1.1, "centre_eV": -6.56, "lower_mark_eV": -9.7, "upper_mark_eV": -1.8}, "Ga 4p": {"electrons_per_atom": 2.2, "centre_eV": -3.75, "lower_mark_eV": -7.5, "upper_mark_eV": -1.0}, "Al 3p": {"electrons_per_atom": 2.3, "centre_eV": -3.22, "lower_mark_eV": -7.3, "upper_mark_eV": -0.9}}, "states_at_the_fermi_level_per_eV_per_atom": 0.56, "mean_states_per_eV_per_atom_in_ranges_from_the_fermi_level": {"−1.5 to 0 eV": 0.69, "−0.3 to 0 eV": 0.58, "0 to 0.3 eV": 0.45, "0 to 1.5 eV": 0.62}, "shares_at_the_fermi_level_percent": {"Ti 3d": 75, "Al 3p": 14, "Ga 4p": 4, "Ga 4s": 1, "the rest": 7}, "states_at_the_fermi_level_per_eV_per_atom_of_its_element": {"Ti 3d": 1.04, "Ga 4s": 0.033, "Ga 4p": 0.22, "Al 3p": 0.16}}, "ground_state": {"method": "r²SCAN", "program": "our DFT code", "energy_above_hull_meV_per_atom": 11, "magnetic_order": "none"}, "notes_on_the_results": {"notes": ["Within 1.5 eV of the Fermi level the density of states, per eV and atom and averaged over about 0.1 eV, is highest (1.12) at +1.45 eV. Within 1.5 eV of the Fermi level it is lowest (0.37) at +0.30 eV."]}, "run_times": {"this_property": ["Our DFT code, r²SCAN single point with density of states (10 atoms, 324 k-points, 1,936-point k-mesh for the density of states): 13 s on 16 vCPUs (AMD EPYC)."]}}